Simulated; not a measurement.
{"formula": "PrCrGe3", "space_group": "P6_3/mmc", "property": "Raman spectrum", "method": {"name": "harmonic modes at Γ, from force constants by displacements in r²SCAN", "program": "Our DFT code, with our own scripts for the modes and their symmetries", "known_error": "In our tests on 8 metals, half of 23 measured Raman lines were met within 2.1%, but three were 13 to 15% off."}, "notes": ["Only a few kinds of bond are examined in naming a mode's motion, so it may also stretch others.", "The lines' areas aren't calculated.", "The magnetic order has less symmetry than the atoms, and the modes are averaged over its domains, so any splitting that it causes is left out.", "Scattering by magnons is left out.", "The k-points can move a metal's low modes far: in our tests a denser mesh raised one by half in one metal, and made a large imaginary one real in another.", "Our tests of these vibrations against measurement had no crystal with a partly filled 4f shell in the core.", "The remaining notes are on the crystal's structure and ground state.", "Pr is calculated as trivalent, with its 4f electrons held in the core, so their moment and levels are left out. Its PAW file is pslibrary's, regenerated with an added f projector that was set by agreement with VASP.", "r²SCAN puts the magnetic metals Cr, Fe and Co too low in energy beside many of their compounds, so one that has been made can seem unstable, most of all where that element is among its competing phases.", "r²SCAN can give a metal moments that are too large, or that the real one lacks, and can choose the wrong order."], "caution": "Some of these results are doubtful; see the notes after them.", "values": {"lines_allowed_by_symmetry": 5, "strongest_line_cm-1": null, "strongest_line_percent_of_area": null, "strongest_line_efficiency_1e-9_per_cm_per_sr": null, "total_efficiency_1e-9_per_cm_per_sr": null, "lines": [{"frequency_cm-1": 59, "symmetry": "E2g", "kinetic_energy_and_motion": "Pr 72%, Ge 28%"}, {"frequency_cm-1": 127, "symmetry": "E1g", "kinetic_energy_and_motion": "Ge 100%"}, {"frequency_cm-1": 156, "symmetry": "E2g", "kinetic_energy_and_motion": "Ge 86%"}, {"frequency_cm-1": 214, "symmetry": "E2g", "kinetic_energy_and_motion": "Ge 86%; stretches Ge–Ge"}, {"frequency_cm-1": 248, "symmetry": "A1g", "kinetic_energy_and_motion": "Ge 100%; stretches Ge–Ge"}], "optical_modes_by_where_symmetry_allows_them": {"Raman": "A1g + E1g + 3E2g", "infrared": "2A2u + 3E1u", "neither Raman nor infrared": "A2g + 2B1g + B1u + 2B2u + 2E2u"}}, "structure": {"cell": {"a": 6.173, "c": 5.908}, "sites": [["Pr", "2c", "1/3", "2/3", 0.25], ["Cr", "2a", 0, 0, 0], ["Ge", "6h", 0.8045, 0.609, 0.25]], "relaxed_in": "r²SCAN", "starting_structure": "a measured one from the Crystallography Open Database"}, "ground_state": {"method": "r²SCAN", "program": "our DFT code", "energy_above_hull_meV_per_atom": 46, "magnetic_order_without_4f_moments": "antiferromagnetic"}, "notes_on_the_results": {"notes": ["In r²SCAN the crystal has no gap, so any laser would be in resonance.", "A separate calculation of its harmonic spectrum, by frozen waves, found no imaginary mode at its own wavevectors."]}, "run_times": {"this_property": ["Our DFT code, r²SCAN finite-difference Γ-point phonons with their ground state (20 atoms, 320 k-points, spin-polarised): 57 min on 16 vCPUs (Intel Xeon)."]}}